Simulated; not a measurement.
{"formula": "BaZnO2", "space_group": "Cmcm", "property": "lattice thermal conductivity", "of": {"temperature_K": 300}, "method": {"name": "the phonons' Boltzmann equation with three-phonon, four-phonon and isotope scattering, and wave-like tunnelling between branches, on forces from r²SCAN", "program": "The DFT code, phono3py 4.13 and FourPhonon 1.3, with our own scripts for the force constants", "known_error": "In our test of r²SCAN near 300 K on 44 crystals that are bonded in three dimensions, it lay typically 13% above single crystals' measured values and 50% above polycrystals', and one in ten was off by a factor of 2."}, "notes": ["The crystal is taken as perfectly ordered, and any mixing of its elements on one kind of site, as in a solid solution, would usually lower the conductivity, and greatly if their masses differ widely.", "The conductivity is a mean over directions, for the perfect lattice as it is at 0 K, whether or not that survives to this temperature.", "The force constants were fitted to the forces in 140 randomly displaced supercells, with Born charges found by perturbation theory with r²SCAN.", "The strongest bonds set the cubic forces' share, which says little of a loosely held atom.", "The carriers' medians are weighted by the heat that each mode carries, and that of the free path needn't be the product of the other two. These medians follow whichever modes still carry the heat, so more scattering can raise them.", "Branches are counted from the lowest at each wavevector.", "The phonons' mesh has 1,350 wavevectors, and a listed mode's share of the heat is that of all its equivalent wavevectors together. The modes nearest Γ also stand for the longer waves that the mesh misses, so their shares, and those of the lowest frequencies, depend on the mesh.", "Tunnelling between branches is in the conductivity, and is left out of the shares of the heat and of the medians.", "The grains' walls are taken to scatter every phonon. The values by axis within one grain have the bulk crystal's tunnelling.", "Wavevectors q are in the reciprocal axes of the conventional cell. After ≡ comes the shortest equivalent one.", "The remaining notes are on the crystal's structure and ground state.", "The gap in r²SCAN is typically 20 to 30% too narrow, by our tests."], "caution": "The crystal's structure or ground state is in some doubt; see the notes after the results.", "values": {"conductivity_W_per_m_K": 4.9, "conductivity_by_axis_W_per_m_K": {"a": 6.1, "b": 3.9, "c": 4.8}, "isotopically_pure_conductivity_W_per_m_K": 4.9, "conductivity_in_100_nm_grains_W_per_m_K": 3.3, "conductivity_by_axis_within_one_100_nm_grain_W_per_m_K": {"a": 4.5, "b": 2.3, "c": 3.2}, "frequency_below_which_heat_is_carried_in_100_nm_grains_cm-1": {"50%": 72, "90%": 240}, "percent_of_heat_by_the_lowest_three_branches_in_100_nm_grains": 55, "lattice_thermal_diffusivity_mm2_per_s": 2.1, "isochoric_heat_capacity_MJ_per_m3_K": 2.33, "heat_carriers": {"median_free_path_nm": 32, "median_speed_km_per_s": 2.6, "median_lifetime_ps": 12, "percent_of_heat_capacity_that_carries_half_the_heat": 0.92}, "frequency_below_which_heat_is_carried_cm-1": {"50%": 51, "90%": 172}, "percent_of_heat_by_frequency_cm-1": {"0 to 50": 47, "50 to 100": 26, "100 to 150": 14, "150 to 200": 5, "200 to 250": 2, "250 to 300": 2, "over 300": 5}, "percent_of_heat_by_branch": {"1": 20, "2": 27, "3": 23, "4": 2, "5": 5, "6": 2, "7 to 24": 21}, "modes_that_carry_the_most_heat": [{"branch": 2, "at": "q = (1/15, 1/5, 0)", "equivalent_wavevectors": 4, "frequency_cm-1": 25, "speed_km_per_s": 2.9, "lifetime_ps": 130, "percent_of_heat": 3.6}, {"branch": 3, "at": "q = (0, 1/5, 0)", "equivalent_wavevectors": 2, "frequency_cm-1": 30, "speed_km_per_s": 5.3, "lifetime_ps": 62, "percent_of_heat": 3.0}, {"branch": 3, "at": "q = (0, 0, 1/9)", "equivalent_wavevectors": 2, "frequency_cm-1": 31, "speed_km_per_s": 4.8, "lifetime_ps": 53, "percent_of_heat": 2.5}, {"branch": 3, "at": "q = (0, 1/5, 1/9)", "equivalent_wavevectors": 4, "frequency_cm-1": 41, "speed_km_per_s": 4.8, "lifetime_ps": 31, "percent_of_heat": 2.3}, {"branch": 1, "at": "q = (1/15, 1/5, 1/9)", "equivalent_wavevectors": 8, "frequency_cm-1": 29, "speed_km_per_s": 2.7, "lifetime_ps": 47, "percent_of_heat": 2.1}, {"branch": 3, "at": "q = (1/15, 0, 0)", "equivalent_wavevectors": 2, "frequency_cm-1": 35, "speed_km_per_s": 5.4, "lifetime_ps": 34, "percent_of_heat": 2.0}, {"branch": 3, "at": "q = (1/15, 0, 1/9)", "equivalent_wavevectors": 4, "frequency_cm-1": 44, "speed_km_per_s": 4.8, "lifetime_ps": 26, "percent_of_heat": 2.0}, {"branch": 3, "at": "q = (1/15, 1/5, 1/9)", "equivalent_wavevectors": 8, "frequency_cm-1": 51, "speed_km_per_s": 4.6, "lifetime_ps": 15, "percent_of_heat": 1.9}], "heat_capacity_weighted_anharmonic_linewidth_percent_of_frequency": 3.1, "cubic_forces_at_classical_thermal_displacements_percent_of_harmonic": 21, "four_phonon_percent_of_heat_carrying_phonons_scattering": 10, "tunnelling_percent_of_conductivity": 4}, "structure": {"cell": {"a": 3.478, "b": 11.986, "c": 5.945}, "sites": [["Ba", "4c", 0, 0.3728, 0.25], ["Zn", "4c", 0, 0.1073, 0.25], ["O", "4a", 0, 0, 0], ["O", "4c", 0, 0.691, 0.25]], "relaxed_in": "r²SCAN", "starting_structure": "a calculated one from the Alexandria database"}, "ground_state": {"method": "r²SCAN", "program": "dft", "energy_above_hull_meV_per_atom": 6, "magnetic_order": "none"}, "notes_on_the_results": {"notes": ["The conductivity would be 12% higher without four-phonon scattering, and unchanged in the relaxation-time approximation.", "Our own correction for the longest sound waves, which phono3py's mesh samples poorly, gives 12% of the conductivity.", "Tunnelling isn't calculated again for the mean values without four-phonon scattering, with one isotope of each element and in grains, but is held at 0.22 W/(m K).", "By the fitted force constants, the lowest optical mode at Γ is 83 cm⁻¹, moving the atoms mostly along a, with 99% of its kinetic energy on Ba; and the lowest mode of the waves that double the cell, at the zone-boundary point q = (1, 0, 0) ≡ (0, 1, 0), is 32 cm⁻¹, moving the atoms mostly along c, with 71% of its kinetic energy on Ba and 20% on Zn. Under 40 cm⁻¹ the fit can be off by tens of cm⁻¹, and can hide a weak instability.", "A separate calculation of its harmonic spectrum, by frozen waves, found no imaginary mode at its own wavevectors.", "The remaining notes are on the crystal's structure and ground state.", "The crystal lies 6 meV per atom above another structure of this formula, a measured one (COD 1540010) in space group P3_121."]}, "run_times": {"this_property": ["Drawing of randomly displaced supercells: 2 s on 4 vCPUs (AMD EPYC).", "r²SCAN single point, 142 runs: from 8 s (24 atoms, 2×2×2 k-mesh) to 27 s (40 atoms, 8 k-points) on 4 vCPUs (AMD EPYC), summing to 37 min.", "r²SCAN single point, 2 runs (40 atoms, 12 k-points): 9 to 11 s each on 16 vCPUs (AMD EPYC).", "r²SCAN DFPT permittivity and Born charges with their ground state (8 atoms, 144 k-points, further k-points of its own for the field's response): 13 s on 16 vCPUs (AMD EPYC).", "phono3py and FourPhonon, phonon Boltzmann transport with three-phonon scattering and randomly sampled four-phonon processes, after a fit of force constants to given forces (8 atoms, 1,350 three-phonon q-points): 4.6 min on 16 vCPUs (AMD EPYC).", "Together these used 3.8 vCPU-hours."]}}